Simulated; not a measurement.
{"formula": "LaMgZn2Ga2", "space_group": "P-3m1", "property": "optical response and colour of a metal", "method": {"name": "r²SCAN", "program": "dft", "known_error": "In our tests on 21 metals, its reflectance near 633 nm missed the measured one by 4 percentage points in the median, but by 19 to 28 in copper, TiN and AuAl₂, and in an earlier test by 38 in VN."}, "notes": ["The spectrum is that of independent particles, without local fields or spin–orbit coupling. The free electrons' damping isn't calculated, but taken as 0.1 eV. The transitions between bands are smeared by 0.1 eV, and their lifetimes, which would smooth peaks and dips, are left out.", "A reflectance is a flat surface's at normal incidence, and the colour is that of its mirror reflection in daylight. They and ε are means over polarisations. The film is free-standing and has that mean ε, and the sunlight is AM1.5G. The sphere is far smaller than the wavelength, and a value for a range is a mean over photon energy. The dip is the lowest clear local minimum from 390 to 750 nm, and its place is only rough.", "r²SCAN misplaces the f levels of La, so the transitions from or to them are unreliable.", "The lowest plasmon is taken as the first energy at which ε₁ rises through zero with an ε₂ under 2, or under 5 if that zero is sharp. The strongest peak of energy loss can lie far higher. Over 8 eV ε₁ often grazes zero, so the plasmon can be many eV wide, and another zero could have counted. Its energy hasn't been tested against measurement."], "structure": {"cell": {"a": 4.356, "c": 7.27}, "sites": [["La", "1a", 0, 0, 0], ["Mg", "1b", 0, 0, 0.5], ["Zn", "2d", "1/3", "2/3", 0.3016], ["Ga", "2d", "1/3", "2/3", 0.7246]], "relaxed_in": "r²SCAN", "starting_structure": "a calculated one from the Alexandria database"}, "values": {"unscreened_plasma_energy_of_free_electrons_eV": 4.46, "least_unscreened_plasma_energy_over_polarisations_eV": 4.38, "polarisation_of_plasmon_and_onset": "none, as they are those of the mean ε", "lowest_plasmon_eV": 13.15, "interband_onset_eV": null, "reflectance_percent": {"450 nm": 60, "550 nm": 57, "633 nm": 57, "650 nm": 56}, "permittivity_at_633_nm": {"ε1": 4.0, "ε2": 28}, "dip_in_reflectance": {"wavelength_nm": 670, "reflectance_percent": 56}, "interband_ε2": {"0.5 eV": 39, "0.75 eV": 21, "1 eV": 21, "1.25 eV": 32, "1.5 eV": 28, "2 eV": 28, "3 eV": 15, "5 eV": 8.0}, "colour_CIELAB": {"L*": 80, "a*": 1, "b*": -2, "C*": 2}, "sunlight_absorbed_by_an_opaque_piece_percent": 41, "daylight_through_a_10_nm_film_percent": 17, "width_of_hyperbolic_range_eV": 0.0, "absorption_of_a_small_sphere_in_water_um2_per_um3": {"400 to 700 nm": 12, "700 to 1350 nm": 4.6}, "mean_interband_ε2_from_800_to_2500_nm": 27}, "ground_state": {"method": "r²SCAN", "program": "dft", "energy_above_hull_meV_per_atom": 26, "magnetic_order": "none"}, "notes_on_the_results": {"notes": ["The free electrons' plasma energy is 4.46 eV (4.4 across c and 4.6 along c). The mean ε₁ first rises through zero at 0.89 eV, but with an ε₂ of 21 that is too damped to count as a plasmon. The lowest zero that is sharp, or has little loss, is the plasmon at 13.15 eV.", "Up to 8 eV, the mean ε₂ of the transitions between bands has a local peak of 34 at 1.3 eV. It is already over 1 at 0.3 eV, the lowest energy that is looked at, so no onset is given. A clear window, in which it stays under 1 just above the plasmon, is looked for only where the plasmon lies under 5 eV.", "At 633 nm, depending on the polarisation, it reflects 59% across c and 52% along c, a contrast of 7 points.", "The absorption of a small sphere of it in water has no strong, clear peak between 0.5 and 5 eV, but rises to 59 μm² per μm³ by 5 eV. The sphere's plasmon needs ε₁ near −3.5 and a small ε₂.", "From 2.73 eV to 3.33 eV, ε₁ is negative for one polarisation and positive for another, and that is the widest of several such stretches. But to count as hyperbolic it has to be larger in size than ε₂ in both, and no such range is 0.05 eV wide. Within that stretch it comes nearest at 3.20 eV, where ε is −9.1 + 13i across c and 3.2 + 15i along c."]}, "run_times": {"this_property": ["r²SCAN single point with independent-particle optics (6 atoms, 600 k-points, 83 bands, k·p interpolation between the k-points): 54 s on 4 vCPUs (AMD EPYC)."]}}